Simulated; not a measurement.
{"formula": "Ta2Te3", "space_group": "P2_1/m", "property": "orbital make-up of the electronic states", "method": {"name": "r²SCAN+rVV10, with Löwdin's projections of the states", "program": "our DFT code", "known_error": "In our tests on 61 crystals, our DFT code and VASP agreed within 0.05 eV on a centre and 1 point on a share nine times in ten, but another choice of orbitals often changes a share by 10 to 60% of itself, and typically moves a centre by 0.1 eV, or by 0.3 for an early metal's d and 0.7 for a metal's p."}, "notes": ["Our DFT code projects the states on free atoms' orbitals, made orthogonal by Löwdin's method, and our own script averages over energy, so counts and shares are approximate.", "A shell's centre is the mean energy of the middle 80% of its filled states, over all its element's atoms, and its marks are the means around their 10% and 90% points. Its count includes its share of the bonds, so a formally empty shell has one too.", "Energies are from the Fermi level, and states are counted down to −17 eV. A shell may have gaps between its marks, so its centre is a mean and needn't be a level. Weight in a distant band can pull a mark far out, and the centre too.", "Densities of states are of both spins, and are converged to about 5%, except beside narrow peaks and in dips. Those at the Fermi level are averaged over about 0.1 eV, so beside a steep edge they take in its tail.", "The rest of the states lies in shells that aren't named, such as most elements' outer s, or in no orbital, as between the atoms. Most metals' empty p shells aren't projected on, so their neighbours' counts and shares take in part of that weight.", "These states are calculated without spin–orbit coupling, which would split Ta 5d and Te 5p."], "caution": "The crystal's structure or ground state is in some doubt; see the notes after the results.", "values": {"filled_shells": {"Ta 5d": {"electrons_per_atom": 4.1, "centre_eV": -2.52, "lower_mark_eV": -6.9, "upper_mark_eV": -0.6}, "Te 5s": {"electrons_per_atom": 1.8, "centre_eV": -11.78, "lower_mark_eV": -12.8, "upper_mark_eV": -7.3}, "Te 5p": {"electrons_per_atom": 4.2, "centre_eV": -3.53, "lower_mark_eV": -5.7, "upper_mark_eV": -1.4}}, "states_at_the_fermi_level_per_eV_per_atom": 0.31, "mean_states_per_eV_per_atom_in_ranges_from_the_fermi_level": {"−1.5 to 0 eV": 0.57, "−0.3 to 0 eV": 0.34, "0 to 0.3 eV": 0.33, "0 to 1.5 eV": 0.43}, "shares_at_the_fermi_level_percent": {"Ta 5d": 70, "Te 5p": 24, "Te 5s": 2, "the rest": 4}, "states_at_the_fermi_level_per_eV_per_atom_of_its_element": {"Ta 5d": 0.54, "Te 5s": 0.009, "Te 5p": 0.12}}, "structure": {"cell": {"a": 7.658, "b": 3.578, "c": 10.268, "beta": 111.04}, "sites": [["Ta", "2e", -0.0002, 0.25, 0.3777], ["Ta", "2e", 0.8699, 0.25, 0.0243], ["Te", "2e", 0.2401, 0.25, 0.199], ["Te", "2e", 0.2658, 0.25, 0.8212], ["Te", "2e", 0.7199, 0.25, 0.4851]], "relaxed_in": "r²SCAN+rVV10", "starting_structure": "a calculated one from the Alexandria database"}, "ground_state": {"method": "r²SCAN+rVV10", "program": "our DFT code", "energy_above_hull_meV_per_atom": 60, "magnetic_order": "none"}, "notes_on_the_results": {"notes": ["Within 1.5 eV of the Fermi level the density of states, per eV and atom and averaged over about 0.1 eV, is highest (0.97) at −0.85 eV. It stays above half of that from −1.08 to −0.38 eV. Within 1.5 eV of the Fermi level it is lowest (0.30) at +0.10 eV.", "The remaining notes are on the crystal's structure and ground state.", "The crystal lies 60 meV per atom above another structure of this formula, a measured one (COD 1539830) in space group C2/m."]}, "run_times": {"this_property": ["Our DFT code, r²SCAN+rVV10 single point with density of states (10 atoms, 200 k-points, 1,134-point k-mesh for the density of states): 51 s on 16 vCPUs (AMD EPYC)."]}}